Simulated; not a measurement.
{"formula": "Mg3Pd3Zn2", "space_group": "Immm", "property": "relaxed structure and formation energy", "method": {"name": "r²SCAN", "program": "dft", "known_error": "On alloys and other crystals with few anions or none in our tests, it missed measured formation enthalpies by 0.05 eV per atom and volumes by 1.5% on average. Its competing phases and elements may have used one too. Put on one zero, their energies agreed within 0.13 meV per atom in nine of ten, but about one magnetic run in fifty ended in another state."}, "notes": ["A learned potential took the relaxation's first steps, and DFT finished it. No distortion of lower symmetry was looked for, except any that an order of spins or orbitals brings, so the crystal may be unstable against one.", "The hull is built from a list of measured and predicted phases of these elements, in the same method. Most of those were relaxed by a learned potential and then loosely by DFT, which in a few left the potential's cell as it was.", "In our tests the cohesive energies of 22 transition metals missed by 0.4 eV per atom on average, and a compound carries its elements' errors in proportion.", "The states at the Fermi level are averaged over about 0.1 eV.", "A label such as Mg1 counts that element's sites, in the structure's order.", "The formation energy is relative to hcp Mg, fcc Pd (ferromagnetic in r²SCAN, unlike the real metal; the moments lower that metal by about 10 meV per Pd atom) and hcp Zn.", "Our list of phases has no other structure of this formula, so none was compared."], "structure": {"cell": {"a": 3.521, "b": 4.123, "c": 16.914}, "sites": [["Mg", "2a", 0, 0, 0], ["Mg", "4j", 0.5, 0, 0.3754], ["Pd", "2c", 0.5, 0.5, 0], ["Pd", "4j", 0.5, 0, 0.133], ["Zn", "4i", 0, 0, 0.2487]], "relaxed_in": "r²SCAN", "before_relaxation": {"source": "a calculated one from the Alexandria database", "space_group": "Immm", "cell": {"a": 3.597, "b": 4.142, "c": 16.988}, "sites": [["Mg", "2a", 0, 0, 0], ["Mg", "4j", 0.5, 0, 0.3759], ["Pd", "2c", 0.5, 0.5, 0], ["Pd", "4j", 0.5, 0, 0.1327], ["Zn", "4i", 0, 0, 0.2493]]}}, "values": {"formation_energy_eV_per_atom": -0.568, "energy_above_hull_meV_per_atom": 22, "cohesive_energy_eV_per_atom": 3.11, "band_gap_eV": 0.0, "states_at_fermi_level_per_eV_per_atom": 0.24, "unenhanced_sommerfeld_coefficient_mJ_per_K2_per_mol_of_atoms": 0.57, "density_g_per_cm3": 7.07, "volume_Å3_per_atom": 15.35, "magnetic_order": "none", "dimensions_of_bonding": 3, "is_polar": false, "nearest_neighbours_Å": {"Pd–Zn": 2.63, "Mg–Pd": 2.71}, "neighbours": {"Mg1": "8 Pd (4 at 2.71 and 4 at 2.86 Å) and 4 Mg at 2.95 Å [cuboctahedron]", "Mg2": "6 Pd (4 at 2.71 and 2 at 2.75 Å), 4 Zn (2 at 2.77 and 2 at 2.94 Å) and 2 Mg at 2.95 Å [cuboctahedron]", "Pd1": "8 Mg (4 at 2.71 and 4 at 2.75 Å) and 4 Pd at 3.05 Å [cuboctahedron]", "Pd2": "4 Zn (2 at 2.63 and 2 at 2.87 Å), 6 Mg (4 at 2.71 and 2 at 2.86 Å) and 2 Pd at 3.05 Å [cuboctahedron]", "Zn": "4 Pd (2 at 2.63 and 2 at 2.87 Å), 4 Zn at 2.71 Å and 4 Mg (2 at 2.77 and 2 at 2.94 Å) [cuboctahedron]"}, "lowest_mixture_of_other_formulas": [{"formula": "MgPd", "space_group": "Pm-3m", "share_of_atoms": 0.375, "formation_energy_eV_per_atom": -0.717, "structure_is_from": "the Materials Project"}, {"formula": "Mg2PdZn3", "space_group": "R-3m", "share_of_atoms": 0.375, "formation_energy_eV_per_atom": -0.409, "structure_is_from": "Alexandria"}, {"formula": "MgPd2Zn", "space_group": "P4/mmm", "share_of_atoms": 0.25, "formation_energy_eV_per_atom": -0.67, "structure_is_from": "OQMD"}], "energy_above_that_mixture_meV_per_atom": 22}, "notes_on_the_results": {"notes": ["The relaxed crystal is itself among the listed phases, one from Alexandria.", "No lower state came from starting with parallel spins."]}, "run_times": {"relaxation_and_ground_state": ["The learned potential PET-MAD, first guess at the structure, which DFT may not use (8 atoms): 13 s on 4 vCPUs (Intel Xeon).", "r²SCAN single point, 5 runs (8 atoms): from 9 s (320 k-points, light settings) to 18 s (720 k-points) on 4 vCPUs (AMD EPYC), summing to 64 s.", "r²SCAN relaxation (8 atoms, 384 k-points, 6 steps): 13 s on 16 vCPUs (AMD EPYC).", "r²SCAN single point with band energies (8 atoms, 400 k-points, bands at 296 k-points): 10 s on 16 vCPUs (AMD EPYC).", "Together these used 11 vCPU-minutes."]}}